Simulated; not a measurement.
{"material": "A free film of non-polar orthorhombic (Pbcn) ZrO2 with (101) faces, 8 layers of cations thick, at its crystal's own lattice, bare", "series": ["A free film of ZrO2, about 1.5 nm thick, at its crystal's own lattice, bare. What changes is the phase and its face.", "A free film of a compound in the phase non-polar orthorhombic (Pbcn) with (101) faces, 8 layers of cations thick, at its crystal's own lattice, bare. What changes is the compound.", "A free film of ZrO2 with faces that come from the fluorite cube's {110}, 8 layers of cations thick, at its crystal's own lattice, bare. What changes is the phase and its face.", "A free film of non-polar orthorhombic (Pbcn) ZrO2 with (101) faces, at its crystal's own lattice, bare. What changes is the thickness.", "A free film of non-polar orthorhombic (Pbcn) ZrO2 with (101) faces, 8 layers of cations thick, at its crystal's own lattice, with both faces ended alike. What changes is the ending."], "method": "Plane-wave PAW DFT in VASP 6.6.1, with static nuclei and a 600 eV cutoff, on a neutral periodic film of Zr16O32 with 14 Å of vacuum and a dipole correction. It was cut from the crystal's r²SCAN+rVV10 structure (indexed on a cell of 5.029, 5.615 and 5.183 Å at 90.0°, 90.0° and 90.0°), with a face of 5.615 × 7.222 Å at 90.0°. Energies are on a 2×1 k-mesh that is shifted off Γ. Levels are on a 2×2 one with Γ, which can miss a band's edge, and so are HSE06's energies, as differences from r²SCAN+rVV10's. One-shot HSE06 is HSE06's energy and levels on r²SCAN+rVV10's orbitals, without self-consistency. There is no vibrational energy, substrate or electrode. The learned potential PET-MAD, with an electrostatic term of ours, relaxed 608 arrangements of a face on 2 cuts of the crystal, with the inside held, and then 44 whole films. It also relaxed 12 starts made from the forms that like films take at another thickness or strain, in a smaller cell or in a like compound. With steps from PET-MAD, r²SCAN+rVV10 relaxed 4 structures, and this is the lowest. The others ended +0.00, +0.00 and +0.00 eV from it. One that only DFT keeps may have little or no barrier against leaving its phase. No larger cell was searched, and no other phase unless this film or a like one fell into it. Every atom was free, with no symmetry. The other functionals' values are single points on that structure and on its crystal's. By our own marks, a film keeps its phase if at most a twentieth of its middle layers' bonds break, as few are new, and as vectors they lie within 0.35 Å of the crystal's on average. A bond that moves by over 1.2 Å counts as broken.", "known_errors": ["r²SCAN+rVV10's bare surface energies, as means over Wulff shapes, against 17 measured on oxides, nearly all by calorimetry on powders: 28% off on average (our mark is 25%), and 7 are too large in size; the changes between them are 79% off (mark 50%), and 37 of 49 go the right way. This missed our marks. The measurements disagree too: monoclinic ZrO2 has 3.45 J/m² by its heat of solution (Radha et al., 2009), and 1.93 by that of adsorbing water (Drazin and Castro, 2015).", "r²SCAN+rVV10's shifts of the outer atoms, against 18 from diffraction on TiO2, Al2O3, MgO and ZnO: 64% off on average (our mark is 40%), and 12 are too large in size; 16 of 18 have the right sign. This missed our marks.", "The crystals' ionisation energies in HSE06, one-shot or self-consistent, against 9 from photoemission on oxides and GaN: 7% off on average (our mark is 10%), and 3 are too large in size; the changes between them are 71% off (mark 50%), and 24 of 27 go the right way. This missed our marks.", "A search with twice the effort, from another seed, found a lower form, by over 0.02 J/m², in 0 of 40 bare films that keep their phase. The largest gain was 0.00 J/m², or 0% of their mean surface energy.", "The records give the forms so found, but a film with no such start may have missed as much.", "In PBEsol, Quantum ESPRESSO's energies for each area differ from VASP's by 1.1% on average, in 82 of our bare films.", "On average over the 319 of our bare ZrO2 films that had both, one-shot HSE06 differs from self-consistent HSE06 by 0.2% in the energy for each area, +0.05 eV (+0.6%) in the ionisation energy and +0.12 eV (+2.4%) in the gap."], "doubts": ["Some of these results are doubtful; see the notes after them."], "thickness_at_the_crystal's_density_nm": 1.44, "r²SCAN+rVV10_phase": "Of the 66 bonds that its middle has as cut, it has broken 6, and it has made 18 new. As vectors they lie 0.65 Å from the crystal's. The coordination there is 6.1. So it has left its phase, as it was cut. Of the compound's crystals that we calculated, each turned and strained to fit, the nearest to its middle is tetragonal (P4₂/nmc), with the atoms a root-mean-square 0.30 Å off, and the next is cubic P-43m (the rhombohedral R3m phase before any strain), at 0.37 Å. That is no close fit.", "energies": {"about": "The film's energy over that of its crystal, for the area of its two faces, so it's their mean.", "excess_energy_J_per_m2": {"r²SCAN+rVV10": 1.289, "r²SCAN": 1.093, "PBEsol": 0.948, "LDA": 1.138, "one-shot HSE06": 1.095, "HSE06": 1.078, "spread_as_percent_of_the_main_value": 26}, "the_compound's_usual_phase": "monoclinic (P2₁/c)", "the_film's_energy_over_that_phase's_crystal_meV_per_cation": {"r²SCAN+rVV10": 550.2, "r²SCAN": 471.6, "PBEsol": 459.4, "LDA": 558.0, "one-shot HSE06": 454.9, "HSE06": 453.1}, "its_own_crystal's_part_of_that_meV_per_cation": {"r²SCAN+rVV10": 142.5, "r²SCAN": 125.9, "PBEsol": 159.5, "LDA": 198.1, "one-shot HSE06": 108.6, "HSE06": 112.1}}, "r²SCAN+rVV10_stress": {"about": "The film's stress beyond its crystal's, as the mean of its two faces. It's positive where a face would shrink, and x is along the cell's first axis.", "excess_stress_N_per_m": {"xx": 7.16, "yy": 9.8, "xy": -0.02}}, "levels_eV": {"the_top's_vacuum_over_the_bottom's": {"r²SCAN+rVV10": 0.01, "r²SCAN": 0.01, "PBEsol": 0.01, "LDA": 0.01, "HSE06": 0.01}, "about_the_edges": "Against the vacuum beside each face. The film's own edges are its last filled and first empty levels, wherever in the film they lie.", "the_film's_own_edges": {"r²SCAN+rVV10": {"top": {"ionisation_energy": 6.65, "electron_affinity": 2.31}, "bottom": {"ionisation_energy": 6.64, "electron_affinity": 2.3}, "gap": 4.34}, "one-shot HSE06": {"top": {"ionisation_energy": 7.39, "electron_affinity": 1.85}, "bottom": {"ionisation_energy": 7.38, "electron_affinity": 1.85}, "gap": 5.54}, "HSE06": {"top": {"ionisation_energy": 7.33, "electron_affinity": 1.91}, "bottom": {"ionisation_energy": 7.33, "electron_affinity": 1.9}, "gap": 5.43}}}, "r²SCAN+rVV10_structure": {"about": "Coordinations are Hoppe's effective ones, with their weighted bond lengths. An anion's charge is Bader's, with its hydrogens'. A face's anions are those down to 1.2 Å under its outer layer of cations.", "space_group_within_0.05_A": "P2_1/m", "its_cut_leaves_two_like_faces": true, "the_crystal": {"coordination": 5.7, "bond_A": 2.096, "bader_charge_e": 2.69, "anions": ["8 O on 3 cations at 2.11 Å, -1.34 e"]}, "layers_of_cations_from_the_top": {"coordination": [5.5, 6.3, 6.0, 6.1, 6.1, 6.0, 6.3, 5.5], "bond_A": [2.136, 2.155, 2.127, 2.135, 2.135, 2.127, 2.155, 2.136], "bader_charge_e": [2.63, 2.64, 2.66, 2.66, 2.66, 2.66, 2.64, 2.63]}, "spacings_between_them_A": [0.96, 2.595, 1.086, 2.52, 1.086, 2.596, 0.96], "their_changes_from_the_crystal's_percent": [-46.8, 43.8, -39.8, 39.6, -39.8, 43.8, -46.8], "each_face's_anions_and_any_foreign_ones_inside": {"top": ["4 O on 3 cations at 2.18 Å, -1.32 e"], "bottom": ["4 O on 3 cations at 2.18 Å, -1.32 e"]}, "cell_A": [[5.615, 0.0, 0.0], [0.0, 7.222, 0.0], [0.0, 0.0, 26.7]], "fractional_positions": {"O": "0.2517 0.7158 0.7375; 0.2517 0.2158 0.7375; 0.8055 0.7157 0.7357; 0.8055 0.2157 0.7357; 0.3335 0.9657 0.6734; 0.3335 0.4657 0.6734; 0.7995 0.4656 0.6660; 0.7995 0.9656 0.6660; 0.5761 0.2156 0.6047; 0.5761 0.7156 0.6047; 0.0399 0.2153 0.5979; 0.0399 0.7153 0.5979; 0.1454 0.9654 0.5372; 0.1454 0.4654 0.5372; 0.6086 0.4654 0.5313; 0.6086 0.9654 0.5313; 0.3909 0.7154 0.4688; 0.3909 0.2154 0.4688; 0.8541 0.2154 0.4629; 0.8541 0.7154 0.4629; 0.9597 0.9654 0.4021; 0.9597 0.4654 0.4021; 0.4236 0.9652 0.3953; 0.4236 0.4652 0.3953; 0.2001 0.7152 0.3340; 0.2001 0.2152 0.3340; 0.6662 0.2151 0.3266; 0.6662 0.7151 0.3266; 0.1942 0.4651 0.2643; 0.1942 0.9651 0.2643; 0.7480 0.4650 0.2625; 0.7480 0.9651 0.2625", "Zr": "0.0496 0.9658 0.7210; 0.0496 0.4658 0.7210; 0.5365 0.2157 0.6851; 0.5365 0.7157 0.6851; 0.8546 0.4653 0.5879; 0.8546 0.9653 0.5879; 0.3315 0.2154 0.5472; 0.3315 0.7154 0.5472; 0.6680 0.9654 0.4528; 0.6680 0.4654 0.4528; 0.1450 0.7155 0.4121; 0.1450 0.2155 0.4121; 0.4632 0.4651 0.3149; 0.4632 0.9651 0.3149; 0.9500 0.2150 0.2790; 0.9501 0.7150 0.2790"}}, "notes_on_the_results": {"doubts": ["ZrO2's free Pbcn crystal isn't quite a minimum in r²SCAN+rVV10. ", "This film has left the phase that it was cut from, so its values are those of what it became, and its energy for each area isn't that phase's surface energy. ", "A further search with PET-MAD did find a form that passes our marks. We set that aside, since its surface energy is well above like films'."]}, "run_times": ["a crystal's r²SCAN+rVV10 relaxation in VASP, with steps from PET-MAD, 10 runs (12 to 24 atoms): 274 to 1,537 s each on 16 vCPUs (AMD EPYC, Intel Xeon).", "a search of the faces with the learned potential PET-MAD, 3 runs (48 atoms): 180 to 334 s each on 16 vCPUs (AMD EPYC, Intel Xeon).", "a film's r²SCAN+rVV10 relaxation in VASP, with steps from PET-MAD, 7 runs (48 atoms): 427 to 2,192 s each on 16 vCPUs (AMD EPYC, Intel Xeon).", "relaxations with the learned potential PET-MAD, 2 runs (48 atoms): 37 to 137 s each on 8 vCPUs (AMD EPYC, Intel Xeon).", "a film's single points in VASP, in r²SCAN+rVV10, r²SCAN, PBEsol and the LDA, with Bader's charges by critic2 (48 atoms): 648 s on 16 vCPUs (AMD EPYC).", "a film's one-shot HSE06 single point in VASP, after one in r²SCAN+rVV10 (48 atoms): 820 s on 16 vCPUs (AMD EPYC).", "a film's HSE06 single point in VASP, after one in r²SCAN+rVV10 (48 atoms): 7,209 s on 32 vCPUs (AMD EPYC).", "a crystal's single points in VASP, in r²SCAN+rVV10, r²SCAN, PBEsol and the LDA, with Bader's charges by critic2 (12 atoms): 175 s on 8 vCPUs (Intel Xeon).", "a crystal's one-shot HSE06 single point in VASP, after one in r²SCAN+rVV10, 3 runs (12 atoms): 156 to 199 s each on 8 vCPUs (AMD EPYC, Intel Xeon).", "a crystal's HSE06 single point in VASP, after one in r²SCAN+rVV10, 3 runs (12 atoms): 838 to 1,148 s each on 32 vCPUs (AMD EPYC, Intel Xeon).", "a crystal's single points in VASP, in r²SCAN+rVV10, r²SCAN, PBEsol and the LDA, with Bader's charges by critic2, 2 runs (12 atoms): 179 to 256 s each on 16 vCPUs (AMD EPYC).", "a crystal's r²SCAN+rVV10 relaxation in VASP, with steps from PET-MAD, 2 runs (12 atoms): 330 to 446 s each on 8 vCPUs (Intel Xeon)."]}